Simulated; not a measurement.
{"formula": "YCu2InO4", "space_group": "P-3m1", "property": "relaxed structure and formation energy", "method": {"name": "r²SCAN", "program": "dft", "known_error": "On oxides and halides in our tests, it missed measured formation enthalpies by 0.07 eV per atom and volumes by 1% on average. Its competing phases and elements may have used any of our builds. Put on one zero, their energies agreed within 0.13 meV per atom in nine of ten, but about one magnetic run in fifty ended in another state."}, "notes": ["A learned potential took the relaxation's first steps, and DFT finished it. No distortion of lower symmetry was looked for, except any that an order of spins or orbitals brings, so the crystal may be unstable against one.", "The hull is built from a list of measured and predicted phases of these elements, in the same method. Most of those were relaxed by a learned potential and then loosely by DFT, which in a few left the potential's cell as it was.", "In our tests the cohesive energies of 22 transition metals missed by 0.4 eV per atom on average, and a compound carries its elements' errors in proportion.", "A label such as O1 counts that element's sites, in the structure's order.", "Our list of phases has no other structure of this formula, so none was compared.", "r²SCAN binds monovalent Cu in oxides too weakly against divalent Cu and the metal, by about 0.1 eV for each Cu atom in our test against measurement. So it makes Cu₂O unstable against CuO and Cu, though the real one is stable.", "r²SCAN puts Cu's and Ag's filled d levels too high, so such a compound's gap is typically 0.8 to 1.5 eV too narrow, and can close."], "structure": {"cell": {"a": 3.428, "c": 11.42}, "sites": [["Y", "1a", 0, 0, 0], ["Cu", "2d", "1/3", "2/3", 0.2528], ["In", "1b", 0, 0, 0.5], ["O", "2d", "1/3", "2/3", 0.0942], ["O", "2d", "1/3", "2/3", 0.4124]], "relaxed_in": "r²SCAN", "before_relaxation": {"source": "a calculated one from the Open Quantum Materials Database", "space_group": "P-3m1", "cell": {"a": 3.417, "c": 11.513}, "sites": [["Y", "1a", 0, 0, 0], ["Cu", "2d", "1/3", "2/3", 0.2523], ["In", "1b", 0, 0, 0.5], ["O", "2d", "1/3", "2/3", 0.0949], ["O", "2d", "1/3", "2/3", 0.411]]}}, "values": {"formation_energy_eV_per_atom": -1.941, "energy_above_hull_meV_per_atom": 40, "cohesive_energy_eV_per_atom": 5.15, "band_gap_eV": 0.91, "gap_is_direct": false, "least_direct_gap_eV": 1.29, "density_g_per_cm3": 5.64, "volume_Å3_per_atom": 14.53, "magnetic_order": "none", "dimensions_of_bonding": 3, "is_polar": false, "nearest_neighbours_Å": {"Cu–O": 1.81, "In–O": 2.22, "Y–O": 2.25}, "neighbours": {"Y": "6 O at 2.25 Å [YO₆ octahedron, angles 81 to 99°]", "Cu": "2 O at 1.81 and 1.82 Å (180° apart)", "In": "6 O at 2.22 Å [InO₆ octahedron, angles 79 to 101°]", "O1": "1 Cu at 1.81 Å and 3 Y at 2.25 Å", "O2": "1 Cu at 1.82 Å and 3 In at 2.22 Å"}, "shortest_distances_of_other_pairs_Å": {"Y–Y": 3.43, "Cu–Cu": 3.43, "In–In": 3.43, "Cu–In": 3.45, "Y–Cu": 3.5}, "lowest_mixture_of_other_formulas": [{"formula": "In2O3", "space_group": "Ia-3", "share_of_atoms": 0.312, "formation_energy_eV_per_atom": -1.851, "structure_is_from": "the Materials Project"}, {"formula": "Y2O3", "space_group": "Ia-3", "share_of_atoms": 0.312, "formation_energy_eV_per_atom": -3.871, "structure_is_from": "the Materials Project"}, {"formula": "CuO", "space_group": "C2/c", "share_of_atoms": 0.25, "formation_energy_eV_per_atom": -0.771, "structure_is_from": "the Materials Project"}, {"formula": "Cu", "share_of_atoms": 0.125}], "energy_above_that_mixture_meV_per_atom": 40}, "notes_on_the_results": {"notes": ["Through its 6 O, Y shares edges with 6 Y. Through its 6 O, In shares edges with 6 In. That count leaves out Cu.", "The formation energy is relative to hcp Y (ferromagnetic in r²SCAN, unlike the real metal; the moments lower that metal by about 40 meV per Y atom), fcc Cu, tetragonal In and O₂ molecules.", "The relaxed crystal is itself among the listed phases, one from OQMD.", "No lower state came from starting with parallel or opposed spins.", "The band gap is indirect, from H to Γ. The least direct gap lies at Γ."]}, "run_times": {"relaxation_and_ground_state": ["The learned potential PET-MAD, first guess at the structure, which DFT may not use (8 atoms): 13 s on 4 vCPUs (AMD EPYC).", "r²SCAN single point, 5 runs (8 atoms): from 6 s (144 k-points, light settings) to 12 s (576 k-points) on 4 vCPUs (AMD EPYC), summing to 49 s.", "r²SCAN relaxation (8 atoms, 225 k-points, 5 steps): 12 s on 4 vCPUs (AMD EPYC).", "r²SCAN single point with band energies, 2 runs (8 atoms, 225 k-points): 7 s (bands at 17 k-points) and 15 s (bands at 147 k-points) on 4 vCPUs (AMD EPYC).", "Together these used 6.4 vCPU-minutes."]}}